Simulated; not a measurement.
{"formula": "Ba2ZnSb2", "space_group": "Ibam", "property": "lattice thermal conductivity", "of": {"temperature_K": 600}, "method": {"name": "the phonons' Boltzmann equation with three-phonon, four-phonon and isotope scattering, and wave-like tunnelling between branches, on forces from r²SCAN+rVV10", "program": "The DFT code, phono3py 4.13 and FourPhonon 1.3, with our own scripts for the force constants", "known_error": "In our tests near 300 K, some in PBEsol, crystals that were too anharmonic for this method or had imaginary modes came out at 0.3 to 4 times the measured value."}, "notes": ["Wavevectors q are in the reciprocal axes of the conventional cell. After ≡ comes the shortest equivalent one.", "The values leave out spin–orbit coupling.", "The remaining notes are on the crystal's structure and ground state.", "Without spin–orbit coupling, a narrow gap in r²SCAN+rVV10 of a compound of Sb, Te, Hg or Tl can be too wide as well as too narrow.", "With spin–orbit coupling a gap in r²SCAN+rVV10 is usually too narrow, so it needn't be nearer the real one than the gap without."], "caution": "Some of these results are doubtful; see the notes after them.", "values": {"conductivity_W_per_m_K": null}, "structure": {"cell": {"a": 7.197, "b": 14.161, "c": 6.966}, "sites": [["Ba", "8j", 0.2038, 0.3632, 0], ["Zn", "4a", 0, 0, 0.25], ["Sb", "8j", 0.2054, 0.1104, 0]], "relaxed_in": "r²SCAN+rVV10", "starting_structure": "a measured one from the Crystallography Open Database"}, "ground_state": {"method": "r²SCAN+rVV10", "program": "dft", "energy_above_hull_meV_per_atom": 0, "magnetic_order": "none"}, "notes_on_the_results": {"notes": ["The conductivity isn't settled, since in displacements as large as thermal motion's at 600 K the cubic forces are 30.7% of the harmonic ones, and we trust force constants of the lattice at rest only up to 30%. Its phonons' widths are on average 4.1% of their frequencies. The fitted force constants give no imaginary phonon.", "The solution itself came to 0.86 W/(m K), as a mean over directions. That and the figures below may be far off, and count as no values. In our tests, crystals that were too anharmonic mostly came out at 0.4 to 0.9 times their measured conductivities, but CuI at 4 times. The force constants were fitted to the forces in 128 randomly displaced supercells, with Born charges found by perturbation theory with r²SCAN.", "By direction, the solution came to 0.86 W/(m K) along a, 0.72 along b and 1.01 along c.", "The heat capacity is 1.16 MJ/(m³ K). In displacements as large as classical thermal motion's, the cubic forces are 31% of the harmonic ones. The strongest bonds set that figure, which says little of a loosely held atom. Over all the modes, most of which carry little heat, the phonons' widths are on average 4.1% of their frequencies. Four-phonon collisions make 10% of the scattering of those that carry the heat.", "Half of the heat is carried by phonons below 33 cm⁻¹, and nine tenths below 79, in a spectrum that reaches 176. Half is carried by free paths of over 12 nm, in modes that hold 1.4% of the heat capacity. Half is carried by phonons that are faster than 1.7 km/s, and half by those that live longer than 5.2 ps. These medians follow whichever modes still carry the heat, so more scattering can raise them.", "By frequency, in steps of 10 cm⁻¹ from zero, the shares of the heat are 8, 16, 22, 15, 11, 9, 5, 4, 4 and 3%, with 3% above 100. By branch, counted from the lowest at each wavevector, the first 6 carry 29, 23, 24, 3, 2 and 1%, and the other 24 together 17%.", "These are the 8 modes with the largest shares of the heat on this mesh of 990 wavevectors, each with its number of equivalent wavevectors, its frequency, speed and lifetime, and their joint share: branch 3 at q = (1/9, 1/5, 1/11), ×8, 26 cm⁻¹, 3.1 km/s, 14 ps, 2.5%; branch 1 at q = (1/9, 0, 0), ×2, 9 cm⁻¹, 1.7 km/s, 110 ps, 2.2%; branch 3 at q = (1/9, 1/5, 0), ×4, 23 cm⁻¹, 3.2 km/s, 19 ps, 2.0%; branch 2 at q = (0, 1/5, 0), ×2, 7 cm⁻¹, 1.5 km/s, 130 ps, 1.8%; branch 1 at q = (1/9, 0, 1/11), ×4, 11 cm⁻¹, 1.7 km/s, 55 ps, 1.7%; branch 3 at q = (0, 1/5, 1/11), ×4, 21 cm⁻¹, 3.1 km/s, 17 ps, 1.6%; branch 3 at q = (1/9, 0, 1/11), ×4, 23 cm⁻¹, 3.3 km/s, 14 ps, 1.6%; branch 3 at q = (0, 0, 1/11), ×2, 16 cm⁻¹, 3.7 km/s, 19 ps, 1.3%. The modes nearest Γ also stand for the longer waves that the mesh misses, so their shares, and those of the lowest frequencies, depend on the mesh.", "It would be 11% higher without four-phonon scattering, the same with one isotope of each element, and the same by relaxation times. Tunnelling between modes gives 14% of it, or 0.12 W/(m K), which is left out of the shares of the heat above. Our own correction for the longest sound waves, which phono3py's mesh samples poorly, gives 9% of the conductivity. In grains of 100 nm, whose walls scatter every phonon, it is 0.72 W/(m K), or 84% as much. Of the heat in those grains, tunnelling aside, half is carried below 38 cm⁻¹ and nine tenths below 84, and the lowest three branches carry 72%. With the bulk crystal's tunnelling, the conductivity within such a grain is 0.69 W/(m K) along a, 0.59 along b and 0.87 along c. Tunnelling isn't calculated again for the mean values without four-phonon scattering, with one isotope of each element and in grains, but is held at 0.12 W/(m K).", "By the fitted force constants, the lowest optical mode at Γ is 57 cm⁻¹, moving the atoms mostly along a, with 54% of its kinetic energy on Sb and 45% on Ba; and the lowest mode of the waves that double the cell, at the zone-boundary point q = (0, 0, 1) ≡ (0, 1, 0), is 24 cm⁻¹, moving the atoms mostly along c, with 44% of its kinetic energy on Sb, 43% on Ba and 14% on Zn. Under 40 cm⁻¹ the fit can be off by tens of cm⁻¹, and can hide a weak instability.", "At 600 K its phonons are strongly damped. Heat then also shifts their frequencies, which is left out, and can change the value by a third or more.", "A separate calculation of its harmonic spectrum, by frozen waves, found no imaginary mode at its own wavevectors."]}, "run_times": {"this_property": ["Drawing of randomly displaced supercells: 1 s on 4 vCPUs (Intel Xeon).", "r²SCAN+rVV10 single point, 130 runs: from 7 s (30 atoms, 6 k-points) to 43 s (50 atoms, 12 k-points) on 16 vCPUs (AMD EPYC), summing to 33 min.", "r²SCAN+rVV10 single point, 2 runs (30 atoms, 4 k-points): 18 to 20 s each on 4 vCPUs (AMD EPYC).", "r²SCAN DFPT permittivity and Born charges with their ground state (10 atoms, 128 k-points, further k-points of its own for the field's response): 93 s on 16 vCPUs (AMD EPYC).", "phono3py and FourPhonon, phonon Boltzmann transport with three-phonon scattering and randomly sampled four-phonon processes, after a fit of force constants to given forces (10 atoms, 990 three-phonon q-points): 2.7 min on 16 vCPUs (Intel Xeon).", "Together these used 10 vCPU-hours."]}}